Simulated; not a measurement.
{"formula": "InGa3As4", "space_group": "P-43m", "property": "point defect", "of": {"defect": "Tb on In's site"}, "method": {"name": "r²SCAN+rVV10 supercell at one k-point, searched from several starting structures in PBEsol, corrected for its size, and set against HSE06's band edges, with the 4f electrons of Tb held in the core, as many as Tb³⁺ has", "program": "VASP 6.6.1, with our DFT code for the band edges and the permittivity, and pydefect 0.10.1 for the correction", "known_error": "This sort of defect wasn't checked systematically, but donors' levels deeper than 0.1 eV were 0.4 eV from measured ones on average, and anion vacancies' 0.6 eV; any level at which the 4f shell of Tb gains or loses an electron is missing, and so is any charge that needs one; formation energies were 0.5 eV off for Schottky and Frenkel pairs, nearly all in halides, and a like calculation of neutral oxygen vacancies was 0.8 eV off."}, "notes": ["Charges from +4 to −4 were calculated, in a supercell of 48 atoms whose images lie 10.0 Å apart. There, at one mean-value k-point, away from Γ, VASP relaxed 30 defect structures with PBEsol, and then, with r²SCAN+rVV10, the best at each charge that the defect held. A relaxation stops, often at its first step in the second functional, once it is predicted to gain under 4 meV more in the first or 8 meV in the second, and that gain is counted. One that runs out of steps may have up to 50 meV left. The size correction (after Kumagai and Oba) uses a static permittivity of 14.3.", "The 4f electrons of Tb are held in the core, so any band edge, level or trapping that they would bring is left out."], "caution": "Some of these results are doubtful; see the notes after them.", "structure": {"cell": {"a": 5.757}, "sites": [["In", "1a", 0, 0, 0], ["Ga", "3c", 0, 0.5, 0.5], ["As", "4e", 0.2596, 0.2596, 0.2596]], "relaxed_in": "r²SCAN+rVV10", "starting_structure": "an ordered model of a disordered alloy, made by putting other elements into a structure from the Materials Project or the Crystallography Open Database and relaxing it with the learned potential PET-OMat"}, "values": {"host_band_gap_eV": 1.0, "stable_charges": [0], "transition_levels": [], "formation_energy_with_fermi_level_at_valence_band_top_eV": {"+1": 2.94, "0": 2.4}, "formation_energy_with_fermi_level_in_mid_gap_eV": 2.4, "growth_for_these_energies": {"favours_the_defect": "most", "chemical_potentials_from_elements_at_0_K_eV": {"Tb": -3.68, "In": -0.72}, "in_equilibrium_with": ["the phases into which the crystal would decompose, in its place", "solid GaAs from the Materials Project", "solid TbAs from the Materials Project"]}}, "ground_state": {"method": "r²SCAN+rVV10", "program": "our DFT code", "energy_above_hull_meV_per_atom": 20, "magnetic_order": "none"}, "notes_on_the_results": {"notes": ["Aligned by the mean electrostatic potential, HSE06's valence-band top lies 0.15 eV below r²SCAN+rVV10's, and its conduction-band bottom 0.24 eV above r²SCAN+rVV10's, whose gap is 0.61 eV with the supercell's settings. Unless it is said below, a deep level stays put while those edges move, so its depth changes by that edge's shift.", "The defect is neutral at every Fermi level, with no level in the gap.", "At a charge of 0, it has 4 As at 2.73 Å, where In had 4 As at 2.59 Å.", "These energies put the crystal 20 meV per atom above its competing phases of other formulas, which is within the functional's error, so it is taken as level with them, which narrows the chemical potentials' range or fixes them.", "With the Fermi level at the valence-band top, the formation energy is 5.98 eV at a charge of +4, 4.87 eV at +3, 3.86 eV at +2, 4.59 eV at −1, 6.12 eV at −2, 8.36 eV at −3 and 10.95 eV at −4. By these runs those charges are never stable, and in a larger cell the defect may not keep them.", "At a charge of +1, where it isn't stable, the last carriers may be the band's own, which only so small a cell holds near the defect. An electron that might trap itself beside it wasn't sought. Only the nearest neighbours are listed, so longer bonds may be left out.", "The remaining notes are on the crystal's structure and ground state.", "At its size, the gap in r²SCAN+rVV10 is typically 20 to 40% too narrow, by our tests, and can be under half the real one."]}, "run_times": {"this_property": ["Our DFT code, r²SCAN single point, 2 runs (8 atoms): 5 s (54 k-points) and 7 s (256 k-points) on 4 vCPUs (AMD EPYC).", "Our DFT code, r²SCAN single point with band energies, 3 runs (8 atoms): from 5 s (128 k-points, bands at 2 k-points) to 11 s (128 k-points, bands at 48 k-points) on 4 vCPUs (AMD EPYC), summing to 21 s.", "Our DFT code, HSE06 single point with band energies (8 atoms, 5×5×5 k-mesh, bands at 1 k-point): 36 s on 16 vCPUs (AMD EPYC).", "Our DFT code, r²SCAN DFPT Γ-point phonons, permittivity and Born charges with their ground state (8 atoms, 256 k-points, 256-point k-mesh for the density and further k-points of its own for the field's response): 33 s on 16 vCPUs (AMD EPYC).", "pydefect, finite-size charge corrections, 35 runs: 2 to 3 s each on 4 vCPUs, summing to 72 s.", "Its runs, timed or not, include those on the perfect crystal, and any on an element, but not those behind its hull of competing phases."]}}